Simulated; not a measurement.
{"series": "Ions by the loss of H from GeHₙ(OMe), in the gas", "what_changes": "the number of H ligands, n", "about": "These values are gathered from the members' own records, and the series may have further members that aren't given here. A pair of members is compared in the methods that have both. The methods disagree on it if two put it in opposite orders, each by more than any stated margin, and it's otherwise too close to tell if one is within that margin. Signs are counted likewise. A percentage is null where the mean size is within the margin. Agreement between methods doesn't show that they're right.", "quantities": [{"quantity": "the threshold at 0 K of dissociative attachment, with the electron on what is lost, in eV", "methods_and_checks": ["A threshold is the least energy that an electron has to bring for the parts at rest, with no barrier or resonance calculated, and a negative one means that the step gives out energy. Single points in PySCF, in a triple-zeta basis with diffuse functions (quadruple zeta for CCSD(T)), on ωB97X-D3(BJ) structures, with a shared spin–orbit shift and, unless the value is vertical, zero-point energy. A member may never have been made. Each ion has the lowest form that any start reached. Other isomers weren't searched for, and may lie lower. Thresholds of attachment aren't checked against measurements."], "members": [{"member": "e⁻ + GeH(OMe) → Ge(OMe) + H⁻", "ωB97M-V": 2.14, "PBE0-D3(BJ)": 2.21, "r²SCAN-D4": 2.16, "B2GP-PLYP-D3(BJ)": 2.32, "CCSD(T)": 2.21}, {"member": "e⁻ + GeH2(OMe) → GeH(OMe) + H⁻", "ωB97M-V": 0.93, "PBE0-D3(BJ)": 1.19, "r²SCAN-D4": 1.21, "B2GP-PLYP-D3(BJ)": 1.2, "CCSD(T)": 1.03}, {"member": "e⁻ + GeH3(OMe) → GeH2(OMe) + H⁻", "ωB97M-V": 2.71, "PBE0-D3(BJ)": 2.78, "r²SCAN-D4": 2.69, "B2GP-PLYP-D3(BJ)": 2.94, "CCSD(T)": 2.84}], "agreement": {"margin": 0.05, "all methods": {"on_each_member's_sign": {"agree": 3, "disagree": 0}, "on_each_pair's_order": {"agree": 3, "disagree": 0}}, "PBE0-D3(BJ) against ωB97M-V": {"on_each_member's_sign": {"agree": 3, "disagree": 0}, "on_each_pair's_order": {"agree": 3, "disagree": 0}, "mean_difference": 0.133, "mean_absolute_difference_as_percent_of_the_mean_size": 6.9, "mean_absolute_difference_in_changes_between_members_as_percent_of_their_mean_size": 10.7}, "r²SCAN-D4 against ωB97M-V": {"on_each_member's_sign": {"agree": 3, "disagree": 0}, "on_each_pair's_order": {"agree": 3, "disagree": 0}, "mean_difference": 0.0933, "mean_absolute_difference_as_percent_of_the_mean_size": 5.5, "mean_absolute_difference_in_changes_between_members_as_percent_of_their_mean_size": 16.9}, "B2GP-PLYP-D3(BJ) against ωB97M-V": {"on_each_member's_sign": {"agree": 3, "disagree": 0}, "on_each_pair's_order": {"agree": 3, "disagree": 0}, "mean_difference": 0.227, "mean_absolute_difference_as_percent_of_the_mean_size": 11.8, "mean_absolute_difference_in_changes_between_members_as_percent_of_their_mean_size": 5.1}, "CCSD(T) against ωB97M-V": {"on_each_member's_sign": {"agree": 3, "disagree": 0}, "on_each_pair's_order": {"agree": 3, "disagree": 0}, "mean_difference": 0.1, "mean_absolute_difference_as_percent_of_the_mean_size": 5.2, "mean_absolute_difference_in_changes_between_members_as_percent_of_their_mean_size": 3.4}}}, {"quantity": "the threshold at 0 K of dissociative ionisation, in eV", "methods_and_checks": ["A threshold is the least energy that an electron has to bring for the parts at rest, with no barrier or resonance calculated, and a negative one means that the step gives out energy. Single points in PySCF, in a triple-zeta basis with diffuse functions (quadruple zeta for CCSD(T)), on ωB97X-D3(BJ) structures, with a shared spin–orbit shift and, unless the value is vertical, zero-point energy. A member may never have been made. Each ion has the lowest form that any start reached. Other isomers weren't searched for, and may lie lower. The check that follows covers only the members that are marked as within it. On 16 measured thresholds of dissociative ionisation (of halomethanes, three hydrides and three carbonyls), ωB97M-V is off by a mean of 0.25 eV (2.1%), which passes the limit of 3% that was set beforehand, as do its trends."], "members": [{"member": "e⁻ + GeH(OMe) → Ge(OMe)⁺ + H + 2 e⁻", "ωB97M-V": 9.32, "PBE0-D3(BJ)": 9.33, "r²SCAN-D4": 9.4, "B2GP-PLYP-D3(BJ)": 9.23, "CCSD(T)": 9.39}, {"member": "e⁻ + GeH2(OMe) → GeH(OMe)⁺ + H + 2 e⁻", "ωB97M-V": 10.47, "PBE0-D3(BJ)": 10.44, "r²SCAN-D4": 10.49, "B2GP-PLYP-D3(BJ)": 10.39, "CCSD(T)": 10.57}, {"member": "e⁻ + GeH3(OMe) → GeH2(OMe)⁺ + H + 2 e⁻", "ωB97M-V": 10.73, "PBE0-D3(BJ)": 10.69, "r²SCAN-D4": 10.76, "B2GP-PLYP-D3(BJ)": 10.65, "CCSD(T)": 10.79}], "agreement": {"margin": 0.05, "all methods": {"on_each_member's_sign": {"agree": 3, "disagree": 0}, "on_each_pair's_order": {"agree": 3, "disagree": 0}}, "PBE0-D3(BJ) against ωB97M-V": {"on_each_member's_sign": {"agree": 3, "disagree": 0}, "on_each_pair's_order": {"agree": 3, "disagree": 0}, "mean_difference": -0.02, "mean_absolute_difference_as_percent_of_the_mean_size": 0.3, "mean_absolute_difference_in_changes_between_members_as_percent_of_their_mean_size": 3.5}, "r²SCAN-D4 against ωB97M-V": {"on_each_member's_sign": {"agree": 3, "disagree": 0}, "on_each_pair's_order": {"agree": 3, "disagree": 0}, "mean_difference": 0.0433, "mean_absolute_difference_as_percent_of_the_mean_size": 0.4, "mean_absolute_difference_in_changes_between_members_as_percent_of_their_mean_size": 4.3}, "B2GP-PLYP-D3(BJ) against ωB97M-V": {"on_each_member's_sign": {"agree": 3, "disagree": 0}, "on_each_pair's_order": {"agree": 3, "disagree": 0}, "mean_difference": -0.0833, "mean_absolute_difference_as_percent_of_the_mean_size": 0.8, "mean_absolute_difference_in_changes_between_members_as_percent_of_their_mean_size": 0.7}, "CCSD(T) against ωB97M-V": {"on_each_member's_sign": {"agree": 3, "disagree": 0}, "on_each_pair's_order": {"agree": 3, "disagree": 0}, "mean_difference": 0.0767, "mean_absolute_difference_as_percent_of_the_mean_size": 0.8, "mean_absolute_difference_in_changes_between_members_as_percent_of_their_mean_size": 2.8}}}, {"quantity": "the threshold at 0 K of dissociative attachment, with the electron on what remains, in eV", "methods_and_checks": ["A threshold is the least energy that an electron has to bring for the parts at rest, with no barrier or resonance calculated, and a negative one means that the step gives out energy. Single points in PySCF, in a triple-zeta basis with diffuse functions (quadruple zeta for CCSD(T)), on ωB97X-D3(BJ) structures, with a shared spin–orbit shift and, unless the value is vertical, zero-point energy. A member may never have been made. Each ion has the lowest form that any start reached. Other isomers weren't searched for, and may lie lower. Thresholds of attachment aren't checked against measurements."], "members": [{"member": "e⁻ + GeH(OMe) → Ge(OMe)⁻ + H", "ωB97M-V": 2.29, "PBE0-D3(BJ)": 2.04, "r²SCAN-D4": 2.01, "B2GP-PLYP-D3(BJ)": 2.21, "CCSD(T)": 2.24}, {"member": "e⁻ + GeH2(OMe) → GeH(OMe)⁻ + H", "ωB97M-V": 1.12, "PBE0-D3(BJ)": 1.08, "r²SCAN-D4": 1.12, "B2GP-PLYP-D3(BJ)": 1.15, "CCSD(T)": 1.15}, {"member": "e⁻ + GeH3(OMe) → GeH2(OMe)⁻ + H", "ωB97M-V": 1.62, "PBE0-D3(BJ)": 1.61, "r²SCAN-D4": 1.61, "B2GP-PLYP-D3(BJ)": 1.71, "CCSD(T)": 1.72}], "agreement": {"margin": 0.05, "all methods": {"on_each_member's_sign": {"agree": 3, "disagree": 0}, "on_each_pair's_order": {"agree": 3, "disagree": 0}}, "PBE0-D3(BJ) against ωB97M-V": {"on_each_member's_sign": {"agree": 3, "disagree": 0}, "on_each_pair's_order": {"agree": 3, "disagree": 0}, "mean_difference": -0.1, "mean_absolute_difference_as_percent_of_the_mean_size": 6.0, "mean_absolute_difference_in_changes_between_members_as_percent_of_their_mean_size": 20.5}, "r²SCAN-D4 against ωB97M-V": {"on_each_member's_sign": {"agree": 3, "disagree": 0}, "on_each_pair's_order": {"agree": 3, "disagree": 0}, "mean_difference": -0.0967, "mean_absolute_difference_as_percent_of_the_mean_size": 5.8, "mean_absolute_difference_in_changes_between_members_as_percent_of_their_mean_size": 23.9}, "B2GP-PLYP-D3(BJ) against ωB97M-V": {"on_each_member's_sign": {"agree": 3, "disagree": 0}, "on_each_pair's_order": {"agree": 3, "disagree": 0}, "mean_difference": 0.0133, "mean_absolute_difference_as_percent_of_the_mean_size": 4.0, "mean_absolute_difference_in_changes_between_members_as_percent_of_their_mean_size": 14.5}, "CCSD(T) against ωB97M-V": {"on_each_member's_sign": {"agree": 3, "disagree": 0}, "on_each_pair's_order": {"agree": 3, "disagree": 0}, "mean_difference": 0.0267, "mean_absolute_difference_as_percent_of_the_mean_size": 3.6, "mean_absolute_difference_in_changes_between_members_as_percent_of_their_mean_size": 12.8}}}]}